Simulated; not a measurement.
{"formula": "Na2Tl3AgCl6", "space_group": "C2/m", "property": "effective masses", "method": {"name": "r²SCAN+rVV10 without spin–orbit coupling or phonons, as the bare bands' conductivity masses, averaged over each edge's carriers at 300 K", "program": "The DFT code and BoltzTraP2 26.3.1", "known_error": "Without spin–orbit coupling, masses in compounds of Tl, Pb, Bi, Po or At can be far off, and in our tests on two lead chalcogenides were about four times the measured ones or more."}, "notes": ["A carrier's mass is the harmonic mean over directions.", "The distance to the next band is the least at one k-point, among the states within 0.1 eV of the edge.", "Spin–orbit coupling on its heavy atoms can change the masses markedly.", "Coordinates of k are in the reciprocal axes of the conventional cell.", "The remaining notes are on the crystal's structure and ground state.", "r²SCAN+rVV10 puts Cu's and Ag's filled d levels too high, so such a compound's gap is typically 1 to 2 eV too narrow, and can close.", "With spin–orbit coupling a gap in r²SCAN+rVV10 is usually too narrow, so it needn't be nearer the real one than the gap without."], "structure": {"cell": {"a": 7.071, "b": 12.243, "c": 7.595, "beta": 108.09}, "sites": [["Na", "4g", 0, 0.1667, 0], ["Tl", "2c", 0, 0, 0.5], ["Tl", "4h", 0, 0.3333, 0.5], ["Ag", "2b", 0, 0.5, 0], ["Cl", "4i", 0.238, 0, 0.2094], ["Cl", "8j", 0.2353, 0.3343, 0.2086]], "relaxed_in": "r²SCAN+rVV10", "starting_structure": "a calculated one from the Alexandria database"}, "values": {"electron_mass_mₑ": 0.57, "electron_masses_by_direction_mₑ": {"at 4° from the normal to the ab plane": 0.56, "across that direction": 0.58}, "electron_density_of_states_mass_mₑ": 1.2, "effective_density_of_conduction_states_at_300_K_per_cm3": 3.4e+19, "conduction_bottom_at": "zone-boundary point k = (0, 1, 0)", "distance_to_the_next_conduction_band_eV": 0.84, "hole_mass_mₑ": 1.4, "hole_masses_by_direction_mₑ": {"at 13° from [10−1]": 0.87, "at 17° from [101]": 1.3, "along b": 4.8}, "hole_density_of_states_mass_mₑ": 3.2, "effective_density_of_valence_states_at_300_K_per_cm3": 1.4e+20, "valence_top_at": "zone-boundary point k = (0, 1, 0)", "distance_to_the_next_valence_band_eV": 0.03}, "ground_state": {"method": "r²SCAN+rVV10", "program": "dft", "energy_above_hull_meV_per_atom": 40, "magnetic_order": "none"}, "run_times": {"this_property": ["r²SCAN+rVV10 single point with band energies, 6 runs (12 atoms, 32 k-points): from 9 s (bands at 55 k-points) to 34 s (bands at 285 k-points) on 16 vCPUs (Intel Xeon), summing to 1.9 min.", "BoltzTraP2, band interpolation and Boltzmann transport (12 atoms, 5 bands, 656 irreducible k-points): 24 s on 4 vCPUs (Intel Xeon).", "Together these used 33 vCPU-minutes."]}}